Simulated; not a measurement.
{"reaction": "ZrCl3(StBu) → ZrCl3(SH) + Me2C=CH2", "what": "Loss of an alkene from StBu in (tert-butanethiolato)trichlorozirconium, in the gas", "ligands": {"StBu": "tert-butanethiolato", "SH": "sulfanyl"}, "about": "Each species is calculated as one uncharged molecule in vacuum, in its lowest form found, whatever its form in a real solid, liquid or vapour. Molecules are chosen to fill series, and some have never been made.", "series": ["Loss of an alkene from StBu in MCl3(StBu), in the gas", "Loss of an alkene from X in ZrCl3X, in the gas"], "method": {"program": "The DFT code, in Gaussian basis sets, with all electrons and scalar relativity (X2C).", "structures": "Shapes, conformers and spins were searched with the learned potential OrbMol-v2. The lowest few of each spin were then relaxed in PBE0-D3(BJ), which also gave the harmonic vibrations. That used x2c-TZVPPall on C and H, and the energies' basis on other atoms.", "energies": "Single points on those structures, each with a search for lower electronic states, in x2c-TZVPPall (quadruple zeta from K on) with added diffuse functions, and with no counterpoise correction. Open shells are unrestricted, and so is a singlet where that lowers it. Each species has the spin that is lowest in ωB97M-V, which is the main method. ωB97M(2) is a double hybrid.", "CCSD(T)": "On restricted Hartree–Fock orbitals, in x2c-TZVPPall, plus MP2's change on going to x2c-QZVPPall with added diffuse functions. Hf to Hg instead have cc-pwCVTZ-PP and cc-pwCVQZ-PP, with core potentials. The valence is correlated, with any shells just under it, and the rest is frozen. It isn't extrapolated to a complete basis.", "thermal_terms": "An ideal gas at 1 bar, of rigid rotors with PBE0-D3(BJ)'s unscaled harmonic vibrations. The entropy of modes under about 100 cm⁻¹ is damped by Grimme's formula. Only one conformer counts, so entropies and free energies of floppy molecules are rough. All the methods share these terms, and the spin–orbit shift.", "charges_and_bond_orders": "Intrinsic charges and spin populations come from the DFT code's own form of intrinsic atomic orbitals, and bond orders are Wiberg–Mayer indices in similar orbitals.", "spin_orbit_coupling": "Its shift is that of self-consistent two-component PBE0, in a triple-zeta basis with spin–orbit core potentials on heavy atoms. A light degenerate radical has its first-order lowering instead, and a free F, Cl or Br atom has its hydride's shift plus that lowering (an atom's from the DFT code's built-in PBE atom)."}, "check_against_measurements": "This kind of step is unchecked, as the check had no such case. On 16 measured enthalpies of reductive elimination (of H2, CH4, SiH4 or a halogen, mostly from groups 13 and 14), ωB97M-V is off by a mean of 11 kJ/mol (3.7%), and passes the marks that were set beforehand.", "check_of_the_search": "Of 139 random reactions that were searched again, with 2.5 times the effort and other random starts, 0 of 263 species and 2 of 32 saddles came out over 4 kJ/mol lower. The largest fall in a barrier was 41 kJ/mol (13%). The reaction enthalpies moved by a mean of 0.1 kJ/mol (0.04%). That leaves out 1 whose repeat hadn't ended.", "products_less_reactants": {"enthalpy_at_298_K_kJ_per_mol": {"ωB97M-V": 77.8, "PBE0-D3(BJ)": 88.1, "r²SCAN-D4": 79.7, "ωB97M(2)": 83.4, "CCSD(T)": 81.7}, "agreement": "The 5 values agree on its sign. They span 10 kJ/mol, or 13% of ωB97M-V's.", "its_parts_kJ_per_mol": {"ωB97M-V electronic energy": 94.1, "spin–orbit shift": 0.0, "PBE0-D3(BJ) zero-point energy": -18.9, "heating to 298 K": 2.7}, "PBE0-D3(BJ)_entropy_at_298_K_J_per_mol_K": 193, "ωB97M-V_Gibbs_energy_at_1_bar_kJ_per_mol": {"298 K": 20, "500 K": -21, "700 K": -62}, "D3(BJ)_dispersion's_part_of_PBE0's_value_kJ_per_mol": 22.3}, "barrier": {"path": "One step, in the reactant's spin, in which a hydrogen moves from the alkyl group's second carbon to the ligand's donor atom, whose bond to that group breaks. No other mechanism was searched, and one may be faster.", "search": "It's the lowest found in 16 tries with the learned potential OrbMol-v2, refined in PBE0-D3(BJ). Only the potential's own saddle, which lies close by, was followed downhill to both sides.", "check_against_measurements": "This kind of step is unchecked, as the check had no such case. A check on 9 measured activation energies (of β-hydride elimination from alkyls of B, Al and Ga, and of the decay of SiH4, Si2H6 and GeH4) missed its marks, as only 5 gave a saddle in PBE0. With ωB97M-V added for such saddles, 9 of the same cases give one, and ωB97M-V is off by a mean of 10 kJ/mol (6.3%), and most on Si2H6, whose saddle lies under its products. Its changes between like molecules are 83% off, and too few are clear for a verdict.", "from_the_separate_reactants_to_the_saddle_without_tunnelling": {"enthalpy_at_298_K_kJ_per_mol": {"ωB97M-V": 157.8, "PBE0-D3(BJ)": 153.6, "r²SCAN-D4": 140.4, "ωB97M(2)": 164.2, "CCSD(T)": 170.4}, "agreement": "The 5 values agree on its sign. They span 30 kJ/mol, or 19% of ωB97M-V's.", "its_parts_kJ_per_mol": {"ωB97M-V electronic energy": 171.6, "spin–orbit shift": 0.0, "PBE0-D3(BJ) zero-point energy": -16.1, "heating to 298 K": 2.2}, "PBE0-D3(BJ)_entropy_at_298_K_J_per_mol_K": 21, "ωB97M-V_Gibbs_energy_at_1_bar_kJ_per_mol": {"298 K": 152, "500 K": 148, "700 K": 145}, "D3(BJ)_dispersion's_part_of_PBE0's_value_kJ_per_mol": 1.1}, "saddle_in_PBE0-D3(BJ)": {"imaginary_wavenumber_cm⁻¹": 482, "breaking": [{"bond": "C–H", "length_Å": 1.157, "order": 0.68}, {"bond": "S–C", "length_Å": 3.107, "order": 0.11}], "forming": [{"bond": "S–H", "length_Å": 2.181, "order": 0.12}], "moving_hydrogen's_intrinsic_charge_e": 0.27, "centre's_intrinsic_charge_e": 1.11, "atoms_Å": "Zr 0.000 0.000 0.000; Cl 0.509 -2.032 -1.078; Cl -2.037 -0.063 1.214; Cl -0.195 1.816 -1.532; C 1.559 3.782 1.025; C 0.657 3.485 2.084; C -0.776 3.348 1.830; C 1.160 3.353 3.456; S 1.631 0.598 1.470; H 1.779 2.669 0.801; H 2.513 4.211 1.321; H 1.118 4.187 0.120; H -1.200 2.494 2.361; H -1.246 4.247 2.260; H -1.017 3.304 0.771; H 2.201 3.034 3.472; H 0.543 2.697 4.066; H 1.120 4.364 3.890"}}, "rates": {"method": "Transition-state theory for this one path, with no tunnelling or recrossing. It's capped where the step or its reverse would outrun the collisions of hard spheres 5 Å across. It's the forward rate alone, in the high-pressure limit, so a small molecule at a reactor's pressure can be far slower, and a surface far faster. The rates aren't checked against measurements, and an error of 10 kJ/mol changes one 8-fold at 300 °C. The methods share their entropies, whose error can be tenfold too, and isn't in the spread.", "200 °C": {"log10_of_the_rate_per_s": {"ωB97M-V": -3.4, "PBE0-D3(BJ)": -2.9, "r²SCAN-D4": -1.5, "ωB97M(2)": -4.1, "CCSD(T)": -4.8}, "spread_across_methods_in_powers_of_ten": 3.3, "in_ωB97M-V": {"set_by": "the saddle", "ΔH_kJ_per_mol": 158, "log10_of_the_prefactor_of_exp(−ΔH/RT)_per_s": 14.0}}, "300 °C": {"log10_of_the_rate_per_s": {"ωB97M-V": -0.3, "PBE0-D3(BJ)": 0.1, "r²SCAN-D4": 1.3, "ωB97M(2)": -0.9, "CCSD(T)": -1.5}, "spread_across_methods_in_powers_of_ten": 2.7, "in_ωB97M-V": {"set_by": "the saddle", "ΔH_kJ_per_mol": 158, "log10_of_the_prefactor_of_exp(−ΔH/RT)_per_s": 14.1}}, "400 °C": {"log10_of_the_rate_per_s": {"ωB97M-V": 1.9, "PBE0-D3(BJ)": 2.2, "r²SCAN-D4": 3.2, "ωB97M(2)": 1.4, "CCSD(T)": 0.9}, "spread_across_methods_in_powers_of_ten": 2.3, "in_ωB97M-V": {"set_by": "the saddle", "ΔH_kJ_per_mol": 158, "log10_of_the_prefactor_of_exp(−ΔH/RT)_per_s": 14.1}}}, "species": [{"species": "ZrCl3(StBu)", "name": "(tert-butanethiolato)trichlorozirconium", "formula": "C4H9Cl3SZr", "spin": "singlet", "starts_relaxed": {"by the learned potential": 24, "by DFT, until clearly higher": 2}, "in_PBE0-D3(BJ)": {"bonds_to_the_centre": [{"ligand": "Cl", "count": 2, "distances_Å": {"Zr–Cl": 2.336}, "bond_order": 0.99, "relaxed_force_constant_N_per_m": 228, "ligand's_intrinsic_charge_e": -0.36}, {"ligand": "Cl", "count": 1, "distances_Å": {"Zr–Cl": 2.32}, "bond_order": 1.08, "relaxed_force_constant_N_per_m": 241, "ligand's_intrinsic_charge_e": -0.31}, {"ligand": "StBu", "count": 1, "distances_Å": {"Zr–S": 2.387}, "bond_order": 1.18, "relaxed_force_constant_N_per_m": 208, "ligand's_intrinsic_charge_e": -0.18}], "angles_degrees": {"Cl–Zr–Cl": [110, 111], "Cl–Zr–S": [104, 109, 112]}, "centre's_charge_e": {"intrinsic": 1.19, "Bader": 2.29}, "dipole_moment_D": 3.13, "highest_filled_level_eV": -7.6, "orbital_gap_eV": 4.96, "zero_point_energy_kJ_per_mol": 334.2, "entropy_at_298_K_J_per_mol_K": 498, "strongest_harmonic_infrared_bands_[cm⁻¹,km/mol]": [[410, 95], [421, 114], [441, 81], [1177, 96], [3044, 41]], "atoms_Å": "Zr 0.000 0.000 0.000; Cl 1.577 -0.768 1.543; Cl -2.060 -1.031 0.386; Cl -0.178 2.310 0.125; C -0.776 -2.570 -3.120; C 0.597 -2.261 -2.549; C 1.689 -2.570 -3.561; C 0.838 -3.032 -1.263; S 0.690 -0.419 -2.246; H -0.835 -3.636 -3.358; H -1.565 -2.335 -2.406; H -0.959 -2.005 -4.035; H 1.659 -3.636 -3.804; H 1.547 -2.004 -4.482; H 2.676 -2.336 -3.161; H 0.836 -4.105 -1.478; H 0.043 -2.863 -0.529; H 1.797 -2.778 -0.814"}}, {"species": "ZrCl3(SH)", "name": "trichloro(sulfanyl)zirconium", "formula": "HCl3SZr", "spin": "singlet", "starts_relaxed": {"by the learned potential": 24, "by DFT, until clearly higher": 3}, "in_PBE0-D3(BJ)": {"bonds_to_the_centre": [{"ligand": "Cl", "count": 3, "distances_Å": {"Zr–Cl": 2.323}, "bond_order": 1.04, "relaxed_force_constant_N_per_m": 242, "ligand's_intrinsic_charge_e": -0.33}, {"ligand": "SH", "count": 1, "distances_Å": {"Zr–S": 2.412}, "bond_order": 1.12, "relaxed_force_constant_N_per_m": 206, "ligand's_intrinsic_charge_e": -0.25}], "angles_degrees": {"Cl–Zr–Cl": [108, 112], "Cl–Zr–S": [106, 109]}, "centre's_charge_e": {"intrinsic": 1.22, "Bader": 2.31}, "dipole_moment_D": 0.63, "highest_filled_level_eV": -8.28, "orbital_gap_eV": 5.51, "zero_point_energy_kJ_per_mol": 32.0, "entropy_at_298_K_J_per_mol_K": 401, "strongest_harmonic_infrared_bands_[cm⁻¹,km/mol]": [[127, 11], [394, 71], [422, 227], [502, 24], [2665, 9]], "atoms_Å": "Zr 0.000 0.000 0.000; Cl 1.855 0.984 0.994; Cl -0.521 -1.940 1.168; Cl -1.801 1.449 -0.133; S 0.542 -0.573 -2.279; H 1.569 -1.332 -1.845"}}, {"species": "Me2C=CH2", "name": "isobutene", "formula": "C4H8", "smiles": "C=C(C)C", "spin": "singlet"}], "run_times": ["search over shapes, conformers and spins, with the learned potential OrbMol-v2, 3 runs (6 to 18 atoms): 18 to 86 s each on 4 vCPUs (AMD EPYC, Intel Xeon).", "PBE0-D3(BJ) relaxations and vibrations, in the DFT code (18 atoms): 358 s on 8 vCPUs (AMD EPYC).", "single points in four functionals, with PBE0's charges and bond orders, in the DFT code, 2 runs (18 atoms): 185 to 281 s each on 8 vCPUs (AMD EPYC).", "PBE0-D3(BJ) relaxations and vibrations, in the DFT code, 2 runs (6 to 12 atoms): 16 to 573 s each on 4 vCPUs (AMD EPYC).", "single points in four functionals, with PBE0's charges and bond orders, in the DFT code, 2 runs (6 to 12 atoms): 53 to 98 s each on 4 vCPUs (AMD EPYC).", "PBE0 single points without and with spin–orbit coupling, in the DFT code, 2 runs (18 atoms): 22 to 37 s each on 8 vCPUs (AMD EPYC).", "CCSD(T) in a triple-zeta basis, and MP2 in a quadruple-zeta one, in the DFT code, 2 runs (18 atoms): 459 to 828 s each on 32 vCPUs (AMD EPYC, Intel Xeon).", "PBE0 single points without and with spin–orbit coupling, in the DFT code, 2 runs (6 to 12 atoms): 4 to 21 s each on 4 vCPUs (AMD EPYC).", "CCSD(T) in a triple-zeta basis, and MP2 in a quadruple-zeta one, in the DFT code (6 atoms): 36 s on 16 vCPUs (AMD EPYC).", "CCSD(T) in a triple-zeta basis, and MP2 in a quadruple-zeta one, in the DFT code (12 atoms): 16 s on 8 vCPUs (AMD EPYC).", "search for the saddle point, with the learned potential OrbMol-v2 (18 atoms): 287 s on 4 vCPUs (AMD EPYC).", "PBE0-D3(BJ) saddle search and vibrations, in the DFT code (18 atoms): 357 s on 8 vCPUs (AMD EPYC)."]}